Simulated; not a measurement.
{"formula": "MoCoNi3", "space_group": "Cm", "property": "magnetocrystalline anisotropy and orbital moments", "method": {"name": "r²SCAN with spin–orbit coupling, in the projected form, by second variation, summed by tetrahedra", "program": "dft", "known_error": "On 20 ferromagnetic metals in our tests, given their measured structures and orders, it had the measured easy direction for 16 and the anisotropy constant within a factor of two for 10, but another order can reverse its sign. r²SCAN has no unique form for spins that can tilt. On 60 random magnets with small cells, in the DFT code but with smearing, older PAW data and coarser k-meshes, the spin–orbit part in its multicollinear form, which we trust less, differed from the projected form's by a median of 21%, and had the other sign for 6. In the projected form, second variation came within 10% of self-consistent runs for 56 of the 58 of those that had both."}, "notes": ["The anisotropy field is 2K/M, the magnetic hardness is √(K/μ₀M²), and the bound on the energy product is for a coercivity as large as that field.", "The anisotropy is for 0 K, and includes the dipolar energy. We haven't tested the orbital moments against measurements.", "An element's sites are numbered as they come in the structure.", "The remaining notes are on the crystal's structure and ground state.", "r²SCAN puts the magnetic metals Cr, Fe and Co too low in energy beside many of their compounds, so one that has been made can seem unstable, most of all where that element is among its competing phases.", "r²SCAN can give a metal moments that are too large, or that the real one lacks, and can choose the wrong order."], "caution": "The crystal's structure or ground state is in some doubt; see the notes after the results.", "values": {"anisotropy_constant_MJ_per_m3": 0.26, "anisotropy_energy_meV_per_magnetic_atom": 0.094, "easy_axis": "[0.07 0 1]", "hard_axis": "b", "direction_is_clear_of_the_k_point_error": true, "anisotropy_field_T": 1.5, "magnetic_hardness_parameter": 1.29, "bound_on_the_energy_product_kJ_per_m3": 39, "spin_magnetisation_T": 0.44, "orbital_moments_μB": {"spins along [0.07 0 1]": {"Mo": 0.004, "Co": 0.068, "Ni1": 0.01, "Ni2": 0.014, "Ni3": 0.03}, "spins along [1 0 0.91]": {"Mo": 0.005, "Co": 0.072, "Ni1": 0.011, "Ni2": 0.02, "Ni3": 0.023}}}, "structure": {"cell": {"a": 7.953, "b": 3.58, "c": 5.604, "beta": 134.12}, "sites": [["Mo", "2a", 0, 0, 0], ["Co", "2a", 0.4076, 0, 0.2137], ["Ni", "2a", 0.2031, 0, 0.6047], ["Ni", "2a", 0.6026, 0, 0.7986], ["Ni", "2a", 0.8006, 0, 0.4001]], "relaxed_in": "r²SCAN", "starting_structure": "a calculated one from the Alexandria database"}, "ground_state": {"method": "r²SCAN", "program": "dft", "energy_above_hull_meV_per_atom": 66, "magnetic_order": "ferromagnetic", "kind_of_order_is_decided_in_this_method": false}, "notes_on_the_results": {"notes": ["Spin–orbit coupling is added to the collinear state by second variation. In r²SCAN the spin moments within atomic spheres are Mo −0.11, Co 1.68, Ni1 0.17, Ni2 0.26, Ni3 0.34 μB. The magnetic atoms are taken to be those of Co.", "The easiest direction is [0.07 0 1]. Spins along [1 0 0.91] cost 0.094 meV per magnetic atom more, and along b, the hardest, 0.197. The barrier between the first two is K = 0.263 MJ/m³, to within about 0.065 from the k-points and how they are summed.", "In meV per magnetic atom, the energy along [1 0 0.91] less that along [0.07 0 1] is made of +0.081 from spin–orbit coupling in second variation with smearing, +0.012 from removing the smearing and +0.001 from the dipolar fields between the atoms (without a sample's shape). Half the change in each element's spin–orbit energy is Mo −0.030, Co +0.107, Ni +0.002. That splits what two elements cause together equally between them, and would add up to the first part if second order were exact.", "Orbital moments are means over a site's atoms, projected on orthogonalised (Löwdin) atomic orbitals, in second variation, and positive where parallel to the atom's spin.", "The dipolar part is summed over the spin density of the run without spin–orbit coupling. It leaves out each atom's field on itself, taking an atom to be all the points that lie nearest to it.", "In its projected form, r²SCAN sees the spin density only along the direction that is being tested, so a tilt of the spins away from that direction has no exchange field.", "The finest k-mesh has 6,912 points. The directions' energies are summed on it by tetrahedra, which have no smearing but converge more slowly with the k-mesh. The density, the spin and orbital moments and the elements' shares have a Gaussian smearing of 0.1 eV. The PAW data and the cutoff, of 561 eV, are the defaults of the DFT code.", "The remaining notes are on the crystal's structure and ground state.", "The magnetic order is undecided, since the lowest states are too close to rank with confidence."]}, "run_times": {"this_property": ["r²SCAN single point (5 atoms, 864 k-points, spin-polarised): 1.9 min on 4 vCPUs (Intel Xeon).", "NumPy and SciPy, dipolar sum over the spin density: 4 s on 4 vCPUs (Intel Xeon).", "r²SCAN single point with force-theorem magnetic anisotropy, continued from the converged state (5 atoms, 864 k-points, 6,912-point k-mesh for the non-self-consistent bands, spin-polarised): 18 min on 4 vCPUs (Intel Xeon).", "Together these used 80 vCPU-minutes."]}}